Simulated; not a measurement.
{"formula": "Ba4Os6O18Cl", "space_group": "I23", "property": "altermagnetism and spin splitting", "method": {"name": "r²SCAN", "program": "dft", "known_error": "Its classing of a given order agreed with a second analysis for all 137 antiferromagnets in our tests, so it is as sure as the calculated order and structure."}, "notes": ["These values belong to the calculated collinear order, which may well not be the real one, and another order would have others.", "The values leave out spin–orbit coupling.", "The remaining notes are on the crystal's structure and ground state.", "Without a U, r²SCAN can turn an insulating oxide or halide with moments into a metal.", "The magnetic orders were compared without spin–orbit coupling, which is strong on Os, and can change which is lowest.", "r²SCAN can give a metal moments that are too large, or that the real one lacks, and can choose the wrong order."], "values": {"is_altermagnet": false, "largest_spin_moment_within_a_sphere_μB": 0.59}, "structure": {"cell": {"a": 9.399}, "sites": [["Ba", "8c", 0.1852, 0.1852, 0.1852], ["Os", "12e", 0.1365, 0.5, 0], ["O", "12d", 0.3404, 0, 0], ["O", "24f", 0.0114, 0.2915, 0.6402], ["Cl", "2a", 0, 0, 0]], "relaxed_in": "r²SCAN", "starting_structure": "a calculated one from the Materials Project"}, "ground_state": {"method": "r²SCAN", "program": "dft", "energy_above_hull_meV_per_atom": 0, "magnetic_order": "antiferromagnetic"}, "notes_on_the_results": {"notes": ["In the calculated order, spins are parallel out to 2.57 Å, and opposed in all of the Os–Os pairs at 3.65 Å. The real crystal's pattern can be another.", "It isn't an altermagnet, since a translation takes one spin's atoms to the other's, which makes the two spins' bands the same at every k-point. None of the orders that were searched is one."]}}